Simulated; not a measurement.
{"material": "amorphous Ga₃₉Ta₃₃Hf₂₈ oxide", "nominal_atomic_percent": {"Ga": 13.13, "Hf": 9.43, "O": 66.33, "Ta": 11.11}, "how_its_cells_were_made": "The learned potential PET-MAD-S 1.6 cooled 6 melts of about 99 atoms (starting temperature 4400 to 4500 K) at 96 to 99 K/ps, with its pressure corrected to DFT's, to 45% of their starting temperature, and then to 300 K in a few ps. VASP, in r²SCAN+rVV10 without spin, then relaxed each glass's atoms and volume at 0 K. Springs kept the hot anions from pairing. So fast a quench leaves more disorder than a real glass has, and the composition may really crystallise or unmix.", "cells": 6, "density": {"method": "The volume that VASP's r²SCAN+rVV10 gave after the learned potential's quench.", "known_error": "It was 4% from the measured density (root mean square) in 45 oxide glasses and dense films.", "g_per_cm3": 7.28}, "thermal_conductivity": {"method": "Calculated by the harmonic theory of Allen and Feldman, in r²SCAN+rVV10 without spin, by our plane-wave PAW DFT code. That relaxed each cell's atoms again at its volume, to 0.003 eV/Å, and found its force constants by perturbation theory, at 500 eV and Γ. They were interpolated to 4×4×4 wavevectors, with the long-ranged forces of the Born charges. A mode's diffusivity sums its couplings to the others by the heat flux, and we gave that sum's delta function a Gaussian's standard deviation of 1.1 meV, which is four spacings of the lower half of the modes. The modes have Bose–Einstein statistics, and the structure is frozen at every temperature. Anharmonicity, the long free paths of sound waves, any electrons' heat and a film's interfaces are left out.", "known_error": "It usually reads low, and it failed its check on films. For about 55 bulk oxide glasses at room temperature, it gave a median 0.8 of the measured value, and 0.65 to 1.1 for eight in ten. About a quarter of those were measured as diffusivities, which we multiplied by our own heat capacities. For 19 oxide and nitride films the median was 0.8 too, but that range was 0.5 to 1.6, and it predicted the changes between one laboratory's films no better than assuming none. In–Zn and In–Ga–Zn oxides read 0.45 to 0.75, and no oxide of Hf or Zr could be checked. Other temperatures are nearly unchecked, and the cold values can be much lower still, as Si₃N₄'s was at 100 K.", "numerical_tests": "In tests on three to fourteen oxide cells each, other k-points, a higher cutoff or HSE06 moved the value at 300 K by under 2%. Twice the atoms moved Al₂O₃'s by 2%, and SiO₂'s by −1 ± 8%. VASP's force constants, with our own sum, agreed within 3% in two cells.", "cautions": ["Some of these results are doubtful; see the notes after them."], "at_300_k_w_per_m_k": 0.735, "its_standard_error_over_the_cells": 0.009, "by_cell_at_300_k_w_per_m_k": {"1": 0.709, "2": 0.768, "3": 0.709, "4": 0.74, "5": 0.744, "6": 0.743}, "thermal_diffusivity_at_300_k_mm2_per_s": 0.309, "by_temperature_w_per_m_k": {"100 K": 0.384, "150 K": 0.515, "200 K": 0.612, "250 K": 0.683, "300 K": 0.735, "400 K": 0.803, "500 K": 0.843, "600 K": 0.867}, "notes_on_the_results": {"cautions": ["In cells 1, 3 and 4, some interpolated modes away from Γ are imaginary, and are left out."]}}, "minimum_thermal_conductivity": {"method": "Cahill and Pohl's formula, for comparison, with the speeds of sound from Voigt's averages of VASP's r²SCAN+rVV10 elastic constants. For those a learned potential proposed how the ions follow a strain.", "known_error": "For about 75 oxides and nitrides, the value at 300 K was a median 1.0 times the measured one, and 0.7 to 1.6 for eight in ten. Such cells' Young's moduli average about a fifth under the measured ones, so the speeds are probably a tenth low.", "longitudinal_and_transverse_speeds_km_per_s": [4.61, 2.37], "at_300_k_w_per_m_k": 0.86, "at_high_temperature_w_per_m_k": 0.95}, "thermodynamics": {"method": "Our harmonic sums over the same r²SCAN+rVV10 modes of our DFT code, at constant volume.", "known_error": "They weren't checked against measurements. They leave out anharmonicity, expansion, the glass transition and the configurational entropy.", "heat_capacity_j_per_g_k": {"100 K": 0.14, "150 K": 0.207, "200 K": 0.258, "250 K": 0.298, "300 K": 0.327, "400 K": 0.366, "500 K": 0.388, "600 K": 0.402}, "vibrational_entropy_at_300_k_j_per_k_and_mole_of_atoms": 20.1, "zero_point_energy_mev_per_atom": 70.5}, "vibrations": {"method": "Our sums over the same harmonic r²SCAN+rVV10 modes and Allen–Feldman diffusivities of our DFT code, with the cells pooled. A participation ratio is 1 where all atoms share a mode's energy equally.", "known_error": "They weren't checked against measurements. In four cells of various glasses, VASP's wavenumbers agreed within about 5 cm⁻¹ (root mean square). So small a cell describes the lowest band poorly, and overstates a localised mode's participation ratio.", "columns": ["per cent of the modes", "their mean diffusivity in mm²/s", "per cent of the conductivity at 300 K", "their mean participation ratio at Γ", "per cent of the infrared intensity at Γ, by the Born charges of every cell"], "by_wavenumber_per_cm": {"0 to 100": [9.9, 0.539, 23.1, 0.25, 0.7], "100 to 200": [18.8, 0.341, 26.7, 0.34, 4.5], "200 to 300": [16.6, 0.272, 17.5, 0.38, 11.4], "300 to 400": [13.0, 0.241, 10.9, 0.33, 17.5], "400 to 500": [11.6, 0.219, 7.6, 0.26, 18.4], "500 to 600": [9.7, 0.229, 5.6, 0.21, 17.1], "600 to 700": [7.8, 0.266, 4.2, 0.2, 14.4], "700 to 800": [6.2, 0.28, 2.8, 0.2, 9.0], "800 to 900": [4.4, 0.21, 1.2, 0.12, 4.8], "900 to 1000": [1.8, 0.065, 0.1, 0.06, 2.2], "1000 to 1100": [0.1, 0.022, 0.0, 0.03, 0.1]}}, "dielectric_response": {"method": "Perturbation theory in r²SCAN+rVV10 by our DFT code, on a shifted 2×2×2 mesh, with the ions' part from the harmonic modes at Γ. One soft mode can dominate that part in a cell, so these are medians over every cell.", "known_error": "These weren't themselves checked against measurements. In 356 oxide cells both constants were a median 2% above those of a method in VASP, whose static constant erred by about 25% against measured oxides. That one was 1.6 to 1.8 times too high for five of nine films with much La or Zr, and only 0.4 to 0.6 of the four highest measured constants, those of Nb₂O₅, SrTa₂O₆, LaLuO₃ and a bismuth borate.", "electronic_dielectric_constant": 3.98, "static_dielectric_constant": 16.3, "mean_born_charges_e": {"Ga": 3.16, "Hf": 4.97, "O": -2.28, "Ta": 5.71}}, "run_times": ["r²SCAN+rVV10 relaxation, perturbation theory with a field and Allen–Feldman sums in our DFT code, 6 runs (98 to 101 atoms): 530 to 721 s each on 16 vCPUs (AMD EPYC)."]}